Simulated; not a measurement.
{"fragment": "AlBrCl2", "formula": "AlBrCl2", "face": "Al₃Ta(110)", "about": "Part of a network of reactions for the thermal atomic layer deposition of Al3Ta on itself. The slab was cut from the crystal at rev-vdW-DF2's lattice (a = 3.846, c = 8.550 Å), and is 8.1 Å thick, with its lowest 57% of atoms held and Al outermost. In rev-vdW-DF2 it had the lowest surface energy of 23 endings of 9 low-index faces that aren't polar, each in its smallest cell, at chemical potentials midway between those of the film's equilibria with its two neighbouring solids. In rev-vdW-DF2's tests of this slab with Cl, CO and an adatom, a finer k-mesh than the energies' moved an energy of adsorption by up to 0.01 eV (0.7%), a wider cell (where the site was the same) by 0.01 eV (0.6%), and more held layers by 0.04 eV (2.3%), where the percentages are of those energies' mean size.", "method": "Plane-wave PAW DFT. rev-vdW-DF2 made the structures and vibrations, from starts that learned potentials proposed, and r²SCAN+rVV10, optB88-vdW and RPBE are single points on those structures. optB88-vdW is close kin to rev-vdW-DF2, so their agreement shows little, and RPBE has no dispersion, so it binds large fragments too weakly. A star marks what is adsorbed. Each fragment is alone in its cell on a clean face, where a film that grows is crowded and rough. Energies are electronic, with no zero-point energy unless they say so. The slab is Al66Ta18, with its lowest 48 atoms held, in a cell of 1.40 nm² by 25 Å, with a dipole correction. Its k-mesh is 2×2 shifted for structures and 3×3 for energies, which are extrapolated from a Gaussian smearing of 0.2 eV. Each energy had a search for lower electronic states. rev-vdW-DF2's also tested for a magnet, and the other methods have spin only where it found one. Free molecules and solids were relaxed in rev-vdW-DF2 too, in cells and meshes of their own, and each method has one cutoff for them and the slab. Atoms count as bonded within 1.22 times the sum of their covalent radii plus 0.1 Å, and hollows of different stacking aren't told apart. Wavenumbers are with the slab held still, so by the reduced mass the stretch of a bond to one of its atoms is too low, by up to about half where that atom is much the lighter.", "search": "The learned potential PET-MAD relaxed 112 starts, which were made by docking it at random sites. It then tried 64 changes to the lowest. Another learned potential relaxed 144 more starts. DFT relaxed 5 of the proposed structures.", "known_errors": ["Against 9 binding energies of H, O and small molecules on Ru, Rh and Ir, derived from measurements, the mean absolute error was 0.33 eV (29% of the mean size) in rev-vdW-DF2, 0.49 (43%) in r²SCAN+rVV10, 0.33 (29%) in optB88-vdW and 0.29 (25%) in RPBE. In rev-vdW-DF2, all of them were too strong. RPBE's error is mostly that of NH₃ and two alkanes, which it binds too weakly or not at all. In rev-vdW-DF2, 7 differences between them of over 0.2 eV (0.61 on average) were 25% off, and 100% had the right sign. So rev-vdW-DF2 missed our pass mark (0.2 eV and 25%, with differences under 50% off and 85% right in sign). Trends between faces are barely tested. No measured case had a halogen, a precursor or a large ligand, or was on Mo or a compound.", "In all 26 whole reactions that were checked against tabulated enthalpies (of metal halides, carbonyls and RuO₄), all four methods put the way from the gaseous precursor to the film too far uphill, by a mean 1.6 to 1.9 eV a molecule (47% to 57% of the mean size). Their spread doesn't show this error, and how it's shared among the steps is unknown.", "A random 75 early fragments were searched again, about three times as hard and from another seed. In rev-vdW-DF2 that found a state over 0.1 eV lower (3% of a mean formation energy) in 6 of them, by at most 0.8 eV. The larger ones among them had had about 50 to 65 starts on PET-MAD, where later ones have 112."], "first_starts_that_became_something_else_on_PET-MAD": {"AlCl2* + Br*": 9, "AlBrCl* + Cl*": 5}, "adsorption_energy_eV": {"reaction": "AlBrCl2(g) → AlBrCl2*", "rev-vdW-DF2": -2.37, "r²SCAN+rVV10": -2.48, "optB88-vdW": -2.35, "RPBE": -1.47, "range": "1.01 eV, 47% of their mean size (0.13 eV without RPBE)", "signs": "agree"}, "formation_energy_eV": {"reaction": "Al(solid) + HBr(g) + 2 HCl(g) → AlBrCl2* + 1.5 H2(g)", "rev-vdW-DF2": -5.36, "r²SCAN+rVV10": -5.61, "optB88-vdW": -5.62, "RPBE": -4.36, "range": "1.26 eV, 24% of their mean size (0.26 eV without RPBE)", "signs": "agree"}, "desorption": {"about": "Whole, by detailed balance with an ideal gas, assuming that every collision sticks with no barrier, on 15 sites a nm². It may react sooner. The adsorbate's atoms vibrate harmonically on a rigid slab, with imaginary modes and those under 50 cm⁻¹ raised to that, which understates the entropy of what is loosely bound.", "°C": [200, 300, 400], "rev-vdW-DF2_zero_point_change_on_adsorbing_eV": 0.01, "free_energy_of_adsorption_at_10_Pa_eV": {"rev-vdW-DF2": [-1.03, -0.77, -0.51], "r²SCAN+rVV10": [-1.15, -0.89, -0.63], "optB88-vdW": [-1.02, -0.75, -0.49], "RPBE": [-0.13, 0.13, 0.39]}, "log10_rate_constant_per_s": {"rev-vdW-DF2": [-7.2, -3.0, -0.1], "r²SCAN+rVV10": [-8.5, -4.1, -1.0], "optB88-vdW": [-7.1, -2.9, 0.0], "RPBE": [2.3, 4.9, 6.6], "range": [10.8, 9.0, 7.6], "range_without_RPBE": [1.4, 1.2, 1.0]}}, "in_rev-vdW-DF2": {"bonded": "Al to 4 Al and 1 Ta; Cl to 1 Al (×2)", "bonds_to_the_slab_Å": {"Al1–Ta(s)": [2.73], "Al1–Al(s)": [2.95, 2.96, 3.02, 3.02], "Cl3–Al(s)": [2.39], "Cl4–Al(s)": [2.39]}, "own_bonds_Å": {"Al1–Br2": 2.34, "Al1–Cl3": 2.34, "Al1–Cl4": 2.34}, "bader_charge_e": -1.01, "bader_charges_e": {"Al1": 1.49, "Br2": -0.77, "Cl3": -0.87, "Cl4": -0.87}, "work_function_eV": {"clean": 4.01, "with_it": 4.55}, "d_band_centre_of_the_bonded_atoms_when_clean_eV": 0.47, "largest_move_of_a_slab_atom_Å": 0.11, "wavenumbers_cm-1": "18 46 57 72 115 139 168 175 186 320 322 363", "poses_and_their_eV_above_it_on_the_structures_mesh": [["Al to 4 Al and 1 Ta; Cl to 1 Al (×2)", 0.0], ["Al to 4 Al and 1 Ta; Br to 1 Al; Cl to 1 Al", 0.02], ["Al to 4 Al and 1 Ta; Br to 1 Al; Cl to 1 Al (×2)", 0.02]], "structure_Å": "Al1 0.00 0.00 1.52; Br2 -1.90 -0.01 2.90; Cl3 1.24 1.75 2.44; Cl4 1.25 -1.75 2.44; Ta(s) -0.02 0.00 -1.21; Al(s) 1.40 -2.18 0.10; Al(s) -1.41 2.15 -0.06; Al(s) -1.41 -2.15 -0.06; Al(s) 1.40 2.18 0.10"}, "run_times": ["a search for a fragment's poses with the learned potential PET-MAD (88 atoms): 452 s on 16 vCPUs (AMD EPYC).", "relaxations with a learned potential, and not DFT (88 atoms): 9 s on one shared H100.", "rev-vdW-DF2 relaxation of a slab, 6 runs (84 to 88 atoms): 35 to 675 s each on 16 vCPUs (AMD EPYC, Intel Xeon).", "rev-vdW-DF2 single point on a slab, with a search for lower electronic states, 4 runs (84 to 88 atoms): 18 to 268 s each on 16 vCPUs (AMD EPYC, Intel Xeon).", "r²SCAN+rVV10 single point on a slab, with a search for lower electronic states, 2 runs (84 to 88 atoms): 120 to 126 s each on 16 vCPUs (AMD EPYC).", "optB88-vdW single point on a slab, with a search for lower electronic states, 2 runs (84 to 88 atoms): 29 to 113 s each on 16 vCPUs (AMD EPYC, Intel Xeon).", "RPBE single point on a slab, with a search for lower electronic states, 2 runs (84 to 88 atoms): 28 to 46 s each on 16 vCPUs (AMD EPYC, Intel Xeon).", "rev-vdW-DF2 force constants of an adsorbate by finite differences in the DFT code (88 atoms): 986 s on 16 vCPUs (Intel Xeon)."]}